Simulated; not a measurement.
{"property": "core-level binding energies and their shifts (XPS)", "surface": "α-cristobalite SiO₂(101) with 4.9 single silanols per nm²", "species": "What this step leaves on the surface.", "step": "First ligand exchange, on α-cristobalite SiO₂(101) with 4.9 single silanols per nm²: Sn(NMe₂)₄ binds at O–H and loses NMe₂ as HNMe₂", "equation": "O–H* + Sn(NMe₂)₄ → O–Sn(NMe₂)₃* + HNMe₂", "notation": "A star marks what is bound to the surface. NMe₂ is dimethylamido.", "molecules": ["Sn(NMe₂)₄, tetrakis(dimethylamido)tin (TDMASn)", "HNMe₂, dimethylamine"], "structure_from": "r²SCAN+rVV10 in our DFT code relaxed it, after a search with a learned potential. In that functional the step's energy is -1.48 eV, where a negative one is downhill. That doesn't show that the step occurs, and the product may have lower forms.", "series": ["Core levels after a step on several surfaces: Sn(NMe₂)₄ binds at X–H and loses NMe₂ as HNMe₂, changing the surface", "Core levels after a step on α-cristobalite SiO₂(101) with 4.9 single silanols per nm²: M(NMe₂)₄ binds at O–H and loses NMe₂ as HNMe₂, changing the central atom M", "Core levels after a step on α-cristobalite SiO₂(101) with 4.9 single silanols per nm²: SnL₄ binds at O–H and loses L as HL, changing the ligand L", "Core levels after a step on α-cristobalite SiO₂(101) with 4.9 single silanols per nm²: a precursor of Sn binds at O–H and loses NMe₂ as HNMe₂, changing the rest of the precursor", "Core levels after a step on α-cristobalite SiO₂(101) with 4.9 single silanols per nm²: Sn(NMe₂)₄ loses one NMe₂ after another, the first as it arrives from the gas, changing the number of ligands already lost"], "slab": "The slab was cut from the bulk crystal, with two sheets of tetrahedra. Its lowest layers are held at the bulk's places, and their cut bonds are capped with H. Its top was annealed with the learned potential PET-MAD-S 1.6, and r²SCAN+rVV10 then chose among several forms. Here its cell has 64 O, 32 Si, 33 H, Sn, 6 C and 3 N in all, on 1.63 nm², which makes 0.61 of the added species per nm².", "definition": "A binding energy is the energy that takes one electron out of that atom's core shell, with the other electrons relaxed and the nuclei held, as in the main line of an X-ray photoelectron spectrum (XPS). It counts from the clean face's vacuum level, with the substrate's own lines held where they are on the clean face, as spectra are aligned in practice. A measured spectrum counts from the sample's Fermi level, and so lies several eV lower, so it's the distances between the lines here, the substrate's included, that compare with one. A shift is this line less the other, so that a positive one is a higher binding energy. Its initial-state part is the change in the depth of the shell's Kohn–Sham level without a hole, and its final-state part is the rest, which is negative where the hole is better screened. Satellites, multiplets and vibrations are left out.", "method": "Plane-wave PAW DFT in VASP 6.6.1, in r²SCAN, HSE06 and PBEsol, all on that one structure, with a cutoff of 450 eV, real-space projectors, Gaussian smearing of 0.05 eV, the Γ point, and the Coulomb kernel cut off across the vacuum. The PAW files are O, Si_GW, H, Sn_d, C and N_GW. Each energy is the difference of two self-consistent total energies, with and without the hole (ΔSCF). The hole is spherical and has no spin, and the rest of the core is frozen. The runs have no spin. The electron leaves the slab. Our own classical correction turns the thin slab, with a hole in every cell, into a thick solid with one hole. It treats the hole as a charge in a layered dielectric (after Komsa and Pasquarello, Phys. Rev. Lett. 110, 095505, 2013), whose permittivity is the slab's own answer to a field in r²SCAN. With a hole the bands' fillings are held, with few or no empty bands, so VASP's warnings of too few bands and of their order are expected. The energy is minimised until a step gains under 3 meV, or for at most 16 steps (twice, if those still gain over 30), in PBEsol from the ground state's orbitals, and then in each other functional from the last one's. That aims at the state which grows out of the ground state, though where the hole pulls an empty level down, electrons can drift into it. Charges are Bader's, from critic2, and count the hole's own. They're only a rough guide to a shift, since a hole makes its atom's basin swell, and the border between two atoms of one element moves easily. So a species' gain of Bader electrons overstates what the hole draws from the slab, most of all where its atom is bonded to the surface. A bond here is a distance within about 0.4 Å of the sum of two covalent radii.", "scale": "The calculation gives only differences, so each functional is made to match one measured line of each element, which no shift depends on: Sn 3d5/2 at 484.9 eV from the Fermi level in white tin (as given by the X-Ray Data Booklet), with HSE06 made to match r²SCAN on SnMe4 gas instead; N 1s at 405.52 eV in NH3 gas (as given by Jana and Herbert, 2023); C 1s at 290.84 eV in CH4 gas (as given by Wang and Chong, 2025); O 1s at 539.9 eV in H2O gas (as given by Ozaki et al., 2016); Si 2p3/2 at 107.1 eV in SiH4 gas (our estimate from the 107.3 eV that Ozaki et al., 2016 give for Si 2p, which we take for the doublet's centre). ", "known_errors": "Our lab check was on OH, water and small molecules on oxides, half of them on TiO₂. r²SCAN missed 14 measured shifts between two lines of one element in one sample by 0.30 eV on average, or 11% of their mean size (HSE06 by 0.31 eV and PBEsol by 0.29 eV), and by 1.1 at most, and had the right sign in 14 of the 14 of 0.2 eV or more. It missed 4 distances between lines of unlike elements by 0.34 eV on average, or 0.16% (HSE06 by 0.26 eV and PBEsol by 0.53 eV), and by 0.5 at most. That met our own marks. It had no case like this one, with such a species on this sort of substrate, so these values' errors may be larger. The scale of Sn is set in a metallic crystal, and carries over to other materials less well. On such scales r²SCAN's binding energies of gases were off from measurements by -0.1 to +0.1 eV for Sn, -1.2 to -0.3 eV for Ti, -1.1 to -0.3 eV for Cr, +0.3 to +0.4 eV for Fe and +0.2 to +0.9 eV for Co (at most 0.3%), and no other element was tested. A distance between such a line and another element's has that error too, and shifts between like compounds should be surer. On the molecules by which we chose the PAW files, r²SCAN's shifts differed on average from those of all-electron PySCF, whose whole core relaxes, by 0.03 eV for Sn (1%; 5 molecules; 0.17 eV in the final-state part alone), 0.04 eV for N (1%; 8 molecules; 0.02 eV in the final-state part alone), 0.05 eV for C (1%; 10 molecules; 0.03 eV in the final-state part alone), 0.03 eV for O (2%; 8 molecules; 0.05 eV in the final-state part alone) and 0.18 eV for Si (7%; 6 molecules; 0.11 eV in the final-state part alone). In tests on a few insulators and semiconductors, a line moved by 0.03 eV on average and 0.16 at most with the holes twice as far apart, at the same coverage (21 holes, in PBEsol); by 0.03 eV on average and 0.10 at most with a thicker slab (9 holes, in PBEsol); by 0.01 eV on average and 0.08 at most with a finer k-mesh (15 holes, in PBEsol); by 0.03 eV on average and 0.13 at most with a cutoff of 600 eV and exact projectors (9 holes, in r²SCAN). Between our thin slabs of one compound, the distance of the substrate's own lines from each other varies by up to about 0.4 eV (0.7 in SrTiO₃). No shift of a surface species from a free molecule was checked against measurements, and such a one also has the error of the face's vacuum level. The lines are for this coverage, and include the field of the species in the other cells. In three PBEsol tests outside metals, a quarter of the coverage moved a line by 0.14 to 0.37 eV, or 14 to 27% of the species' change to the vacuum level. A line also depends on its structure: bonds 0.02 Å shorter moved one molecule's Hf 4f by 0.22 eV.", "substrate": {"about": "Its own lines are of a hole on one atom near the clean slab's middle, which is only 4 Å under its outermost atoms, moved by their initial-state shifts to the mean of that element's atoms there.", "binding_energy_eV": {"Si 2p3/2": {"r²SCAN": 108.64, "HSE06": 108.69, "PBEsol": 108.4}, "O 1s": {"r²SCAN": 537.97, "HSE06": 537.95, "PBEsol": 537.94}}, "electronic_permittivity_in_the_slab's_middle_in_r²SCAN": 2.2, "change_of_the_vacuum_level_from_the_clean_face's_in_r²SCAN_eV": -1.12}, "lines": [{"line": "Sn 3d5/2", "atom": "Sn1", "which_is": "Sn in C6H18N3Sn, bonded to 3 N, and to O of the surface", "atoms_like_it_with_itself": 1, "bond_lengths_ang": {"N": [2.02, 2.05, 2.08], "surface O": [1.95]}, "height_over_the_clean_face's_outermost_heavy_atom_ang": 1.7, "binding_energy_eV": {"r²SCAN": 492.81, "HSE06": 492.94, "PBEsol": 492.62}, "shifts": [{"from": "free Sn(NMe2)4's Sn bonded to 4 N", "eV": {"r²SCAN": 1.34, "HSE06": 1.36, "PBEsol": 1.29}, "initial-state_part_in_r²SCAN_eV": 1.78, "final-state_part_in_r²SCAN_eV": -0.44}], "in_r²SCAN": {"bader_charge_without_and_with_the_hole_e": [2.17, 2.4], "species'_gain_of_bader_electrons_with_the_hole": 0.19, "correction_for_the_hole's_images_already_included_eV": 2.27}}, {"line": "N 1s", "atom": "N2", "which_is": "N in C6H18N3Sn, bonded to 2 C and Sn", "atoms_like_it_with_itself": 1, "bond_lengths_ang": {"C": [1.45, 1.45], "Sn": [2.02]}, "height_over_the_clean_face's_outermost_heavy_atom_ang": 3.1, "binding_energy_eV": {"r²SCAN": 404.2, "HSE06": 404.28, "PBEsol": 404.33}, "shifts": [{"from": "free Sn(NMe2)4's N bonded to 2 C and Sn", "eV": {"r²SCAN": 0.82, "HSE06": 0.84, "PBEsol": 0.78}, "initial-state_part_in_r²SCAN_eV": 1.32, "final-state_part_in_r²SCAN_eV": -0.5}], "in_r²SCAN": {"bader_charge_without_and_with_the_hole_e": [-1.27, -1.18], "species'_gain_of_bader_electrons_with_the_hole": 0.11, "correction_for_the_hole's_images_already_included_eV": 2.35}}, {"line": "N 1s", "atom": "N3", "which_is": "N in C6H18N3Sn, bonded to 2 C and Sn", "atoms_like_it_with_itself": 2, "bond_lengths_ang": {"C": [1.46, 1.47], "Sn": [2.05]}, "hydrogen_bonds": ["accepted from O, 1.65 Å from the H"], "height_over_the_clean_face's_outermost_heavy_atom_ang": 1.9, "binding_energy_eV": {"r²SCAN": 404.69, "HSE06": 404.78, "PBEsol": 404.86}, "shifts": [{"from": "free Sn(NMe2)4's N bonded to 2 C and Sn", "eV": {"r²SCAN": 1.32, "HSE06": 1.34, "PBEsol": 1.31}, "initial-state_part_in_r²SCAN_eV": 1.85, "final-state_part_in_r²SCAN_eV": -0.53}], "in_r²SCAN": {"bader_charge_without_and_with_the_hole_e": [-1.25, -1.19], "species'_gain_of_bader_electrons_with_the_hole": 0.14, "correction_for_the_hole's_images_already_included_eV": 2.28}}, {"line": "C 1s", "atom": "C4", "which_is": "C in C6H18N3Sn, bonded to 3 H and N", "atoms_like_it_with_itself": 6, "bond_lengths_ang": {"H": [1.09, 1.09, 1.1], "N": [1.47]}, "height_over_the_clean_face's_outermost_heavy_atom_ang": 1.2, "binding_energy_eV": {"r²SCAN": 291.4, "HSE06": 291.44, "PBEsol": 291.33}, "shifts": [{"from": "free Sn(NMe2)4's C bonded to 3 H and N", "eV": {"r²SCAN": 0.44, "HSE06": 0.46, "PBEsol": 0.39}, "initial-state_part_in_r²SCAN_eV": 1.15, "final-state_part_in_r²SCAN_eV": -0.71}], "in_r²SCAN": {"bader_charge_without_and_with_the_hole_e": [0.33, -0.77], "species'_gain_of_bader_electrons_with_the_hole": 0.08, "range_of_the_like_atoms'_initial-state_shifts_from_this_one_eV": [-0.07, 0.37], "correction_for_the_hole's_images_already_included_eV": 2.22}}, {"line": "O 1s", "atom": "O5", "which_is": "surface O bonded to Si, and to Sn of the species", "atoms_like_it_with_itself": 1, "bond_lengths_ang": {"Si": [1.6], "species Sn": [1.95]}, "height_over_the_clean_face's_outermost_heavy_atom_ang": 0.1, "binding_energy_eV": {"r²SCAN": 537.18, "HSE06": 537.16, "PBEsol": 537.21}, "shifts": [{"from": "the substrate's own line", "eV": {"r²SCAN": -0.79, "HSE06": -0.79, "PBEsol": -0.73}, "initial-state_part_in_r²SCAN_eV": -0.18, "final-state_part_in_r²SCAN_eV": -0.61}], "in_r²SCAN": {"bader_charge_without_and_with_the_hole_e": [-1.46, -0.83], "correction_for_the_hole's_images_already_included_eV": 2.15}}], "agreement_of_the_functionals": {"shifts_whose_sign_they_agree_on": 5, "shifts_whose_sign_they_disagree_on": 0, "their_mean_span": "0.06 eV, or 6% of the shifts' mean size"}, "clean_face's_top_atoms'_binding_energies_in_r²SCAN_eV": ["O bonded to H and Si, 0.3 Å deep: 538.52", "O bonded to 2 Si, 1.3 Å deep: 538.13", "O bonded to 2 Si, 1.9 Å deep: 538.04", "O bonded to 2 Si, 2.9 Å deep: 537.98"], "structure": {"about": "In Å, with z along the outward normal. The atoms with lines are numbered, and the rest of the species and the slab's nearest atoms follow.", "cell_ang": [[12.857, 0.0, 0.0], [-2.052, 12.692, 0.0], [0.0, 0.0, 24.0]], "atoms": ["Sn1 0.00 0.00 0.00", "N2 1.44 -0.36 1.36", "N3 -1.50 -1.39 0.15", "C4 0.24 2.88 -0.59", "O5 0.94 -0.42 -1.65", "C 1.09 -0.49 2.76", "C 2.76 0.20 1.15", "H 0.09 -0.92 2.87", "H 1.11 0.47 3.31", "H 1.79 -1.17 3.26", "H 3.52 -0.46 1.58", "H 2.98 0.29 0.08", "H 2.89 1.19 1.61", "C -2.65 -1.10 1.00", "C -1.01 -2.76 0.30", "H -2.42 -1.16 2.08", "H -3.05 -0.11 0.77", "H -3.44 -1.83 0.79", "H -0.69 -2.99 1.32", "H -0.19 -2.95 -0.39", "H -1.83 -3.45 0.04", "N -0.77 1.93 -0.10", "C -1.25 2.37 1.22", "H 0.59 2.61 -1.58", "H 1.11 2.97 0.09", "H -0.22 3.87 -0.67", "H -1.98 1.67 1.62", "H -1.76 3.34 1.10", "H -0.44 2.51 1.95", "Si 1.12 0.24 -3.11", "H -2.22 -1.13 -1.31", "H -2.15 2.30 -1.15", "O 1.20 -4.06 -1.98", "O -0.22 1.06 -3.49", "O 2.37 1.27 -3.05", "O -2.73 -0.76 -2.09", "O 1.34 -0.90 -4.24", "O -1.36 4.39 -3.06", "O -2.90 2.74 -1.63", "H 2.11 -3.84 -1.72", "O 1.16 4.52 -3.75", "Si -2.63 3.37 -3.09", "Si -0.31 5.14 -4.03", "O 3.52 -2.12 -3.50"]}, "run_times": ["the ground state of a slab in VASP, in PBEsol and then r²SCAN and then HSE06, with its answer to a field (139 atoms): 1,393 s on 16 vCPUs (Intel Xeon).", "a core hole of a slab in VASP, in PBEsol and then r²SCAN and then HSE06, 5 runs (139 atoms): 929 to 1,314 s each on 16 vCPUs (AMD EPYC, Intel Xeon)."]}